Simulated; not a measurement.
{"step": "CH2NH* → CH2* + NH*", "face": "ScSi(010)", "about": "Part of a network of reactions for the thermal atomic layer deposition of ScSi on itself. The slab was cut from the crystal at rev-vdW-DF2's lattice (a = 3.975, b = 9.870, c = 3.658 Å), and is 7.6 Å thick, with its lowest 50% of atoms held and Sc and Si outermost. In rev-vdW-DF2 it had the lowest surface energy of 26 endings of 9 low-index faces that aren't polar, each in its smallest cell, at chemical potentials midway between those of the film's equilibria with its two neighbouring solids. In rev-vdW-DF2's tests of this slab with Cl, CO and an adatom, a finer k-mesh than the energies' moved an energy of adsorption by up to 0.01 eV (0.6%), a wider cell (where the site was the same) by 0.007 eV (0.3%), and more held layers by 0.02 eV (1.1%), where the percentages are of those energies' mean size. Its low work function can bring the program's warning of density in the vacuum, but 7.5 Å more vacuum moved the energies of HN(CH₃)₂, CH₃ and Br by at most 0.001 eV (0.1% of their binding).", "method": "Plane-wave PAW DFT in our DFT code. rev-vdW-DF2 made the structures and vibrations, from starts that learned potentials proposed, and r²SCAN+rVV10, optB88-vdW and RPBE are single points on those structures. optB88-vdW is close kin to rev-vdW-DF2, so their agreement shows little, and RPBE has no dispersion, so it binds large fragments too weakly. A star marks what is adsorbed. Each fragment is alone in its cell on a clean face, where a film that grows is crowded and rough. Energies are electronic, with no zero-point energy unless they say so. The slab is Sc32Si32, with its lowest 32 atoms held, in a cell of 1.16 nm² by 22.5 Å, with a dipole correction. Its k-mesh is 2×2 shifted for structures and 3×3 for energies, which are extrapolated from a Gaussian smearing of 0.2 eV. Each energy had a search for lower electronic states. rev-vdW-DF2's also tested for a magnet, and the other methods have spin only where it found one. Wavenumbers are with the slab held still, so by the reduced mass the stretch of a bond to one of its atoms is too low, by up to about half where that atom is much the lighter. Reactants and products are each at their lowest found, and apart, from runs that aren't among those timed here. Free molecules and solids were relaxed in rev-vdW-DF2 too, in cells and meshes of their own, and each method has one cutoff for them and the slab. Atoms count as bonded within 1.22 times the sum of their covalent radii plus 0.1 Å, and hollows of different stacking aren't told apart.", "search": "The learned potential PET-MAD began 18 scans and 40 guesses with the bonds half made, and refined the lowest, which it also tried at 24 other places. Another learned potential climbed from 32 copies of the lowest tops. DFT tried 4 of the lowest paths, and a lower one may exist. Moves between sites and conformers are taken to be faster than the step. One calculator jumped between all these structures, which is the likely cause of any warning on its trajectory's energy.", "known_errors": ["Against 15 barriers of small molecules on Ru, Rh, Ir and NiAl, derived from measurements (three are those of functionals that match molecular beams, one of them RPBE), the mean absolute error was 0.41 eV (46% of the mean size) in rev-vdW-DF2, 0.50 (55%) in r²SCAN+rVV10, 0.35 (39%) in optB88-vdW and 0.16 (18%) in RPBE. On average rev-vdW-DF2 put the 7 from the gas 0.56 eV (77%) too low, the 5 splittings on the surface 0.29 eV (31%) too low and the 3 recombinations 0.28 eV (22%) too high. In rev-vdW-DF2, 29 differences between them of over 0.2 eV (0.87 on average) were 58% off, and 86% had the right sign. So rev-vdW-DF2 missed our pass mark (0.2 eV and 25%, with differences under 50% off and 85% right in sign). RPBE met it. Trends between faces are barely tested. No measured case had a halogen, a precursor or a large ligand, or was on Mo or a silicide.", "A random 162 steps were searched again on PET-MAD alone, about three times as hard and from another seed. In rev-vdW-DF2 its top was over 0.1 eV lower (about 14% of a typical barrier) in 24, and that much higher in 11. Only 10 of the lower ones were converged saddles that lead to the products, and those were at most 0.5 eV lower.", "As a test of the program alone, VASP made r²SCAN+rVV10 single points on the same structures for 1099 steps of smaller fragments without spin. Its barriers differed from our DFT code's by a mean 0.004 eV (0.6% of their mean size), and by at most 0.03."], "outcome": "The top is a saddle that was converged on DFT's forces, with a negative curvature along its mode. DFT relaxations from its two sides gave the structures before and after it. Those could stop at 0.05 eV/Å, so either may be a shelf and no true minimum.", "top_above_the_reactants_eV": {"rev-vdW-DF2": 1.45, "r²SCAN+rVV10": 1.58, "optB88-vdW": 1.45, "RPBE": 1.69, "range": "0.24 eV, 16% of their mean size (0.13 eV without RPBE)"}, "top_above_the_free_molecule_eV": {"rev-vdW-DF2": -0.3, "r²SCAN+rVV10": -0.3, "optB88-vdW": -0.35, "RPBE": 0.55, "range": "0.90 eV, 240% of their mean size (0.05 eV without RPBE)", "signs": "differ, but only by RPBE's"}, "reaction_energy_eV": {"rev-vdW-DF2": 0.01, "r²SCAN+rVV10": 0.0, "optB88-vdW": 0.02, "RPBE": 0.22, "range": "0.22 eV, of values near zero (0.02 eV without RPBE)", "signs": "too near zero to tell"}, "rates": {"about": "By transition-state theory, at kT/h over the highest in free energy of the top and the two sides, with no tunnelling, diffusion or count of equivalent paths. Where two fragments meet, a constant is per site, and is to be multiplied by both coverages. The adsorbate's atoms vibrate harmonically on a rigid slab, with imaginary modes and those under 50 cm⁻¹ raised to that, which understates the entropy of what is loosely bound.", "°C": [200, 300, 400], "forward": {"rev-vdW-DF2_zero_point_change_to_the_top_eV": -0.09, "rev-vdW-DF2_prefactor_over_the_top_at_300_°C_per_s": "6.1e+12", "log10_rate_constant_per_s": {"rev-vdW-DF2": [-1.7, 0.9, 2.7], "r²SCAN+rVV10": [-3.2, -0.3, 1.7], "optB88-vdW": [-1.8, 0.8, 2.7], "RPBE": [-4.3, -1.3, 0.9], "range": [2.6, 2.2, 1.8], "range_without_RPBE": [1.5, 1.2, 1.0]}}, "backward": {"rev-vdW-DF2_zero_point_change_to_the_top_eV": -0.02, "rev-vdW-DF2_prefactor_over_the_top_at_300_°C_per_s": "7.7e+12", "log10_rate_constant_per_s": {"rev-vdW-DF2": [-2.2, 0.5, 2.3], "r²SCAN+rVV10": [-3.8, -0.9, 1.2], "optB88-vdW": [-2.2, 0.5, 2.4], "RPBE": [-2.7, 0.1, 2.0], "range": [1.6, 1.4, 1.2], "range_without_RPBE": [1.6, 1.4, 1.2]}}, "from_the_gas": {"about": "Of an ideal gas that is trapped at every collision, and then either leaves or takes this step, on 15 sites a nm².", "collisions_per_site_and_s_at_10_Pa": [15000.0, 14000.0, 13000.0], "log10_chance_per_collision": {"rev-vdW-DF2": [-0.3, -0.7, -1.1], "r²SCAN+rVV10": [-0.3, -0.8, -1.1], "optB88-vdW": [-0.1, -0.4, -0.7], "RPBE": [-9.0, -8.1, -7.4], "range": [8.9, 7.7, 6.7], "range_without_RPBE": [0.2, 0.4, 0.4]}}}, "in_rev-vdW-DF2": {"apart": {"CH2NH*": "C to 2 Sc; N to 1 Sc", "CH2*": "C to 2 Sc and 1 Si", "NH*": "N to 2 Sc and 1 Si"}, "along_the_path": {"before": {"eV_against_the_top_on_the_structures_mesh": -1.11, "parting_C1–N4_Å": 1.47, "bonded": "C to 1 Si; N to 2 Sc"}, "top": {"eV_against_the_top_on_the_structures_mesh": 0.0, "parting_C1–N4_Å": 2.09, "bonded": "C to 2 Sc and 1 Si; N to 2 Sc"}, "after": {"eV_against_the_top_on_the_structures_mesh": -1.15, "parting_C1–N4_Å": 3.08, "bonded": "C to 2 Sc and 1 Si; N to 2 Sc"}}, "at_the_top": {"bonds_to_the_slab_Å": {"C1–Si(s)": [1.96], "C1–Sc(s)": [2.52, 2.52], "N4–Sc(s)": [2.16, 2.16]}, "own_bonds_Å": {"C1–H2": 1.11, "C1–H3": 1.11, "N4–H5": 1.03}, "bader_charge_e": -1.85, "bader_charges_e": {"C1": -0.87, "H2": -0.03, "H3": -0.03, "N4": -1.25, "H5": 0.31}, "work_function_eV": {"clean": 2.93, "with_it": 2.96}, "d_band_centre_of_the_bonded_atoms_when_clean_eV": 1.38, "largest_move_of_a_slab_atom_Å": 0.34, "wavenumbers_cm-1": "643i 152 187 334 389 424 550 579 655 666 781 1283 2766 2840 3343", "structure_Å": "C1 0.00 0.00 1.15; H2 -0.72 -0.57 1.77; H3 0.51 0.77 1.77; N4 1.52 -1.39 1.49; H5 1.49 -1.37 2.52; Si(s) 0.35 -0.32 -0.75; Sc(s) 0.12 2.25 0.01; Sc(s) -2.23 -0.30 0.01; Sc(s) 2.96 -0.49 0.16; Sc(s) 0.74 -2.91 0.16"}}, "notes": ["No barrier was sought between the gas and its adsorbed state."], "run_times": ["a search for a fragment's poses with the learned potential PET-MAD (69 atoms): 149 s on 16 vCPUs (AMD EPYC).", "a search for a step's saddles with the learned potential PET-MAD (69 atoms): 1,036 s on 16 vCPUs (AMD EPYC).", "rev-vdW-DF2 search for a saddle and its ends in our DFT code, with the learned potential PET-MAD choosing the steps, 2 runs (69 atoms): 240 to 411 s each on 16 vCPUs (AMD EPYC).", "rev-vdW-DF2 relaxation of a slab in our DFT code (64 atoms): 66 s on 16 vCPUs (Intel Xeon).", "rev-vdW-DF2 single point on a slab in our DFT code, with a search for lower electronic states, 3 runs (64 to 69 atoms): 38 to 700 s each on 16 vCPUs (AMD EPYC, Intel Xeon).", "r²SCAN+rVV10 single point on a slab in our DFT code, with a search for lower electronic states, 2 runs (64 to 69 atoms): 84 to 267 s each on 16 vCPUs (AMD EPYC, Intel Xeon).", "optB88-vdW single point on a slab in our DFT code, with a search for lower electronic states, 2 runs (64 to 69 atoms): 39 to 47 s each on 16 vCPUs (AMD EPYC).", "RPBE single point on a slab in our DFT code, with a search for lower electronic states, 2 runs (64 to 69 atoms): 42 to 60 s each on 16 vCPUs (AMD EPYC, Intel Xeon).", "searches for saddles and their ends with a learned potential, and not DFT (69 atoms): 25 s on one shared H100.", "rev-vdW-DF2 force constants of an adsorbate by finite differences in our DFT code (69 atoms): 279 s on 16 vCPUs (AMD EPYC)."]}